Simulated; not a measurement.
{"formula": "Hf5ZnIn3", "space_group": "P6_3/mcm", "property": "orbital make-up of the electronic states", "method": {"name": "r²SCAN, with Löwdin's projections of the states", "program": "our DFT code", "known_error": "In our tests on 61 crystals, our DFT code and VASP agreed within 0.05 eV on a centre and 1 point on a share nine times in ten, but another choice of orbitals often changes a share by 10 to 60% of itself, and typically moves a centre by 0.1 eV, or by 0.3 for an early metal's d and 0.7 for a metal's p."}, "notes": ["Our DFT code projects the states on free atoms' orbitals, made orthogonal by Löwdin's method, and our own script averages over energy, so counts and shares are approximate.", "A shell's centre is the mean energy of the middle 80% of its filled states, over all its element's atoms, and its marks are the means around their 10% and 90% points. Its count includes its share of the bonds, so a formally empty shell has one too.", "In our tests against measurement (in arXiv:1505.05245 and arXiv:2007.11150), r²SCAN put the d states of Zn and Cd 1.6 to 3.2 eV too high.", "Energies are from the Fermi level, and states are counted down to −17 eV. A shell may have gaps between its marks, so its centre is a mean and needn't be a level. Weight in a distant band can pull a mark far out, and the centre too.", "Densities of states are of both spins, and are converged to about 5%, except beside narrow peaks and in dips. Those at the Fermi level are averaged over about 0.1 eV, so beside a steep edge they take in its tail.", "The rest of the states lies in shells that aren't named, such as most elements' outer s, or in no orbital, as between the atoms. Most metals' empty p shells aren't projected on, so their neighbours' counts and shares take in part of that weight.", "These states are calculated without spin–orbit coupling, which would split Hf 5d and In 5p."], "caution": "The crystal's structure or ground state is in some doubt; see the notes after the results.", "structure": {"cell": {"a": 8.59, "c": 5.876}, "sites": [["Hf", "4d", "1/3", "2/3", 0], ["Hf", "6g", 0.2693, 0, 0.25], ["Zn", "2b", 0, 0, 0], ["In", "6g", 0.6173, 0, 0.25]], "relaxed_in": "r²SCAN", "starting_structure": "a guess, made by putting other elements into another crystal's structure, and relaxing or resizing it with learned potentials"}, "values": {"filled_shells": {"Hf 5d": {"electrons_per_atom": 3.1, "centre_eV": -1.61, "lower_mark_eV": -5.1, "upper_mark_eV": -0.2}, "Zn 3d": {"electrons_per_atom": 9.9, "centre_eV": -7.39, "lower_mark_eV": -7.6, "upper_mark_eV": -7.1}, "In 5s": {"electrons_per_atom": 1.1, "centre_eV": -6.0, "lower_mark_eV": -7.9, "upper_mark_eV": -3.0}, "In 5p": {"electrons_per_atom": 2.5, "centre_eV": -2.32, "lower_mark_eV": -5.7, "upper_mark_eV": -0.7}}, "states_at_the_fermi_level_per_eV_per_atom": 0.6, "mean_states_per_eV_per_atom_in_ranges_from_the_fermi_level": {"−1.5 to 0 eV": 0.93, "−0.3 to 0 eV": 0.99, "0 to 0.3 eV": 0.66, "0 to 1.5 eV": 0.5}, "shares_at_the_fermi_level_percent": {"Hf 5d": 82, "In 5p": 10, "In 5s": 1, "the rest": 7}, "states_at_the_fermi_level_per_eV_per_atom_of_its_element": {"Hf 5d": 0.89, "Zn 3d": 0.013, "In 5s": 0.013, "In 5p": 0.18}}, "ground_state": {"method": "r²SCAN", "program": "our DFT code", "energy_above_hull_meV_per_atom": 4, "magnetic_order": "antiferromagnetic"}, "notes_on_the_results": {"notes": ["Within 1.5 eV of the Fermi level the density of states, per eV and atom and averaged over about 0.1 eV, is highest (1.06) at −0.20 eV. It stays above half of that from −2.28 to +0.78 eV, which reaches beyond those 1.5 eV. Within 1.5 eV of the Fermi level it is lowest (0.30) at +1.25 eV.", "The remaining notes are on the crystal's structure and ground state.", "Only some starts reach its moments, and DFT often gives such a metal moments that the real one lacks, so this one's may not be real."]}, "run_times": {"this_property": ["Our DFT code, r²SCAN single point with density of states (36 atoms, 75 k-points, 486-point k-mesh for the density of states, spin-polarised): 11 min on 16 vCPUs (Intel Xeon)."]}}